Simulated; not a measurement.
{"formula": "Cs3B6H12Se4Br", "space_group": "P6_3mc", "property": "point defect", "of": {"defect": "Be on B's site", "site": ["B", "6c", 0.4363, 0.5637, 0.6689]}, "method": {"name": "HSE06 supercell at one k-point, with the atoms held where r²SCAN left them after a search in PBEsol, and corrected for its size", "program": "VASP 6.6.1, with our DFT code for the band gap and the permittivities, and pydefect 0.10.1 for the correction"}, "notes": ["Charges from +1 to −1 were calculated, in a supercell of 104 atoms whose images lie 10.7 Å apart. There, at one mean-value k-point, away from Γ, VASP relaxed eleven defect structures with PBEsol, and then, with r²SCAN, the best at each charge that the defect held. A relaxation stops, often at its first step in the second functional, once it is predicted to gain under 4 meV more in the first or 8 meV in the second, and that gain is counted. One that runs out of steps may have up to 50 meV left. The size correction (after Kumagai and Oba) uses a static permittivity of 5.4 to 5.9 by axis. Of two sites it is on the one that is lowest at a charge of −1, by 0.13 eV in PBEsol. Its other charges were started only there, and on another site its levels may differ.", "This Be has no valence electron left to give once the defect's charge is −1, so at +1 the further holes are on the host's atoms. Only the nearest neighbours are listed, so longer bonds may be left out.", "The remaining notes are on the crystal's structure and ground state.", "The gap in r²SCAN is typically 20 to 30% too narrow, by our tests."], "caution": "Some of these results are doubtful; see the notes after them.", "values": {"host_band_gap_eV": 5.62, "stable_charges": [1, -1], "transition_levels": [{"charges": "+1/-1", "above_valence_band_eV": 2.26, "below_conduction_band_eV": 3.36}]}, "structure": {"cell": {"a": 10.721, "c": 8.887}, "sites": [["Cs", "6c", 0.1558, 0.8442, 0], ["B", "6c", 0.2308, 0.7692, 0.3657], ["B", "6c", 0.4363, 0.5637, 0.6689], ["H", "6c", 0.4338, 0.5662, 0.8046], ["H", "6c", 0.4963, 0.5037, 0.6174], ["H", "12d", 0.1076, 0.4044, 0.3236], ["Se", "2b", "1/3", "2/3", 0.2765], ["Se", "6c", 0.2258, 0.7742, 0.5969], ["Br", "2a", 0, 0, 0.254]], "relaxed_in": "r²SCAN", "starting_structure": "a calculated one from the Materials Project"}, "ground_state": {"method": "r²SCAN", "program": "our DFT code", "energy_above_hull_meV_per_atom": 0, "magnetic_order": "none"}, "notes_on_the_results": {"notes": ["VASP then ran HSE06 on four of the defect's structures and on the perfect cell, with the atoms held. Those are the states that were stable in r²SCAN or might become so, and the hybrid hasn't tested any other charge. The valence-band top is the perfect cell's highest level, moved by r²SCAN's step from its k-point to the true top, and the gap of 5.6 eV is HSE06's by our DFT code.", "As the Fermi level rises through the gap, the defect's charge goes from +1 to −1. (+1/−1) lies 2.26 eV above the valence-band top and 3.36 eV below the conduction-band bottom. It takes more than one electron at once (negative U), and there the charge 0 lies 0.76 eV higher.", "Counting from the valence-band top, the study from r²SCAN's energies, in the same gap, has (+1/−1) at 2.15 eV.", "At a charge of −1, it has 2 H at 1.41 Å, where B had 2 H at 1.21 Å. At a charge of +1, it has 3 H at 1.53 to 1.64 Å and 2 Se at 2.12 Å, where B had 2 H at 1.21 Å and 2 Se at 2.06 Å, and lies 0.8 Å off the site, and 3 H atoms have moved 1.5 to 1.9 Å off their sites, and two H have formed a bond of 0.80 Å.", "HSE06 often makes so wide a gap too narrow, by a few tenths of an eV or, in the widest, by over 2 eV, so levels may lie further from one edge or both than is given, and one just inside the true gap may be missed."], "on_the_method": {"known_error": "Only two deep acceptors' levels were checked, which were 0.06 and 0.13 eV deeper than measured."}}, "run_times": {"this_property": ["Our DFT code, r²SCAN single point (52 atoms, 3×3×3 k-mesh): 54 s on 4 vCPUs (Intel Xeon).", "Our DFT code, HSE06 single point with band energies (52 atoms, 12 k-points, bands at 2 k-points): 2.2 min on 32 vCPUs (AMD EPYC).", "Our DFT code, r²SCAN single point with band energies (52 atoms, 36 k-points, bands at 4 k-points): 12 s on 16 vCPUs (AMD EPYC).", "Our DFT code, r²SCAN DFPT Γ-point phonons, permittivity and Born charges with their ground state (52 atoms, 3×3×3 k-mesh, further k-points of its own for the field's response): 4.3 min on 16 vCPUs (Intel Xeon).", "pydefect, finite-size charge corrections, 22 runs: 2 to 3 s each on 4 vCPUs, summing to 45 s.", "Its runs, timed or not, include those on the perfect crystal, and the semilocal search for the defect's structures."]}}